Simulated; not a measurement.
{"material": "amorphous SiO₂/largely crystalline HfO₂ with an oxide layer of 75% Sr and 25% V", "family": "dipole layers between amorphous silica and largely crystalline hafnia", "design": {"dopant": "V", "codopant": "Sr", "share": 75}, "added_cations_1e14_per_cm2": {"Sr": 5.44, "V": 1.81}, "method": "Learned potentials made this structure. NEP89 quenched the two films, and PET-MAD relaxed them, and then, with every mass set to 25 u, melted the middle of the stack at 5000 K, held it at 3200 K for 4.5 ps, cooled it to 1400 K in 9 ps and then to 100 K, and relaxed it. r²SCAN at 500 eV (PAW, Γ point, dipole correction) then relaxed it for up to 12 steps, towards 0.12 eV/Å. Atoms tagged 0 stayed where the potentials put them, and those tagged 2 moved as one body. The undoped stacks' and crystalline oxides' values were calculated beforehand in the DFT code, with the same PAW files. A threshold shift is the vacuum step of a blank, which is the same stack with a layer of HfO₂, less this stack's.", "check_against_measurements": "This method missed its check: for six elements, differences between mean shifts were 0.32 V off, where 0.25 was allowed and predicting no change gives 0.44. That supports a large change's direction, and not its size. The other quantities are unchecked. Measured with Sr alone, in other stacks: the most negative of five caps of unknown dose (Kirsch et al., Applied Physics Letters, 2008), whose shifts were 0.25 to 0.6 V in size (Sivasubramani et al., VLSI Symposium 2007). No measured shift was compared for V.", "limits": "There is no silicon channel, gate metal or fixed charge, and the layer was put at the interface by hand. The potentials have no explicit long-range electrostatics. PET-MAD's energies favour large dipoles more than r²SCAN's do, so it probably exaggerates differences between layers. The slab's free faces can set its gap. The melt's height is fixed by an assumed volume for each oxide, which the added thickness mostly repeats.", "note": "This is one small glass. Its step scatters from glass to glass by 0.6 to 1.2 V, depending on the layer, so only the mean of many is a prediction. A state's shares are as the DFT code divides it among the atoms, and another division would give other shares.", "zero_of_the_shifts": "The blank only adds HfO₂ to HfO₂, which should shift nothing, yet its vacuum step lies 0.26 ± 0.05 V from that of the stack with no layer, for an unknown cause. So the zero of these shifts is unsure by about that much, and those from the blank were mostly more negative than the measured ones.", "threshold_shift_of_all_cells_V": {"mean": -0.966, "standard_error": 0.083, "cells": 128, "mean_from_the_stack_with_no_layer": -0.702}, "r2SCAN": {"vacuum_step_hafnia_less_silica_eV": -1.547, "slab_gap_eV": 1.856, "highest_filled_state_shares": {"O": 0.95, "Si": 0.03, "Hf": 0.0, "Sr": 0.01, "V": 0.01}, "lowest_empty_state_shares": {"O": 0.24, "Si": 0.0, "Hf": 0.04, "Sr": 0.0, "V": 0.73}, "threshold_shift_V": 0.271, "largest_force_left_eV_per_angstrom": 0.075, "dopants": {"Sr": {"effective_coordination_number": 5.56, "oxygen_bond_angstrom": 2.581, "share_of_its_oxygens_on_Si": 0.65, "share_of_its_oxygens_on_Hf": 0.5}, "V": {"effective_coordination_number": 3.97, "oxygen_bond_angstrom": 1.732, "share_of_its_oxygens_on_Si": 0.0, "share_of_its_oxygens_on_Hf": 0.78}}, "Si_O_Si_bridges": 41, "oxygens_on_one_Si": 14, "O_O_bonds": 0}, "structure_from_the_learned_potentials": {"cell_angstrom": [10.5, 10.5, 29.0], "elements": "O O O O O O Si O Si Si Si O O O O O Si Si Si O O O O O O Si Si Si O O O Si O O O O Si O O O O Si O O O O Si Si O O Si Si O O Si O O O O O Si Si Si Si O O O Si O O O Si O O Hf O O Hf Hf Hf O O O Hf O O O O Hf O O O Hf O O Hf O O O O Hf O Hf O O Hf O O O O O O Hf Hf Hf O Hf Hf O O O Hf Hf O Hf O O O Hf O Hf O O O O O O O O Hf Hf O O Hf O O O O Sr O Sr O O Sr Sr O Sr O Sr O V O V", "tags": "0100011001001011101011011001110111101000011011110111000011000001101010102222111211211221221221212221112212222111221111111222111212112121212222111111111111111111111", "positions_angstrom": [[2.609, 7.785, 8.049], [7.57, 9.674, 13.982], [5.663, 5.964, 8.266], [4.306, 8.141, 6.101], [8.296, 1.01, 5.938], [4.173, 8.395, 16.838], [8.336, 8.345, 13.364], [8.242, 5.737, 7.261], [5.286, 4.387, 8.2], [1.838, 5.748, 10.808], [10.488, 8.053, 6.215], [6.395, 3.799, 7.191], [3.059, 1.396, 14.351], [2.153, 3.563, 5.481], [5.402, 3.71, 9.659], [1.037, 9.652, 9.481], [1.782, 1.35, 13.332], [8.825, 5.439, 5.775], [1.249, 8.123, 8.893], [3.838, 4.085, 7.538], [5.351, 1.125, 10.197], [5.625, 2.897, 12.241], [0.274, 1.742, 5.771], [7.592, 2.536, 10.562], [9.492, 3.184, 12.268], [6.728, 1.001, 6.268], [0.624, 3.317, 6.015], [7.044, 8.152, 10.587], [7.667, 7.035, 9.551], [9.796, 1.016, 10.551], [6.477, 1.127, 7.896], [5.895, 0.118, 9.055], [1.162, 7.145, 10.193], [6.906, 9.58, 9.795], [3.251, 6.28, 11.343], [6.797, 8.0, 7.285], [0.897, 3.41, 9.102], [1.538, 8.068, 5.697], [9.853, 0.628, 7.965], [2.889, 5.972, 6.026], [6.051, 10.086, 5.844], [4.623, 2.062, 16.786], [1.375, 1.848, 9.205], [4.785, 4.361, 5.121], [5.194, 5.726, 12.965], [1.899, 4.533, 9.723], [4.529, 6.976, 12.236], [0.296, 0.619, 9.314], [9.567, 6.902, 5.477], [9.94, 3.531, 9.8], [0.239, 4.065, 12.983], [9.173, 2.517, 10.805], [9.976, 4.324, 5.445], [4.895, 9.647, 8.166], [7.15, 6.618, 8.078], [6.222, 2.207, 5.284], [3.882, 8.204, 13.079], [0.853, 5.256, 11.996], [7.487, 4.775, 5.012], [0.604, 3.731, 7.57], [3.409, 4.463, 6.004], [5.507, 8.925, 6.847], [6.265, 3.812, 5.57], [5.942, 2.575, 10.723], [5.617, 7.653, 11.16], [0.049, 7.833, 7.867], [0.358, 3.948, 17.486], [2.859, 7.511, 6.466], [1.506, 3.028, 13.173], [9.984, 9.557, 5.866], [9.871, 8.748, 13.812], [9.77, 0.587, 6.358], [8.84, 3.572, 21.974], [1.847, 8.823, 21.981], [7.09, 10.237, 22.459], [3.59, 1.177, 23.988], [0.184, 2.668, 19.831], [3.442, 9.614, 18.352], [1.832, 1.563, 20.116], [5.342, 2.324, 23.562], [5.66, 2.112, 15.55], [2.018, 0.518, 12.019], [3.596, 8.868, 23.939], [0.024, 9.403, 18.562], [7.929, 6.93, 13.965], [1.843, 6.101, 22.171], [7.093, 6.428, 23.983], [8.534, 2.853, 18.533], [7.092, 4.986, 22.458], [1.843, 3.573, 21.977], [5.544, 10.162, 18.784], [5.345, 3.57, 21.975], [3.591, 10.236, 22.463], [9.173, 1.893, 15.653], [8.842, 8.821, 21.977], [7.563, 2.486, 16.584], [0.094, 6.427, 23.986], [5.341, 0.849, 22.174], [7.092, 1.178, 23.984], [7.046, 1.224, 20.553], [9.264, 10.464, 15.065], [2.165, 5.657, 18.323], [8.841, 2.324, 23.559], [3.593, 3.619, 23.933], [3.445, 2.72, 19.598], [1.844, 7.572, 23.563], [1.842, 0.851, 22.173], [0.092, 1.179, 23.986], [3.594, 6.426, 23.984], [6.997, 8.016, 19.662], [7.076, 5.588, 20.439], [3.537, 0.212, 20.317], [0.092, 10.238, 22.462], [3.592, 4.986, 22.458], [8.757, 6.813, 19.803], [6.744, 7.653, 16.655], [5.242, 1.356, 19.822], [3.661, 4.484, 18.519], [3.865, 0.651, 16.969], [1.789, 8.395, 18.311], [7.443, 0.111, 16.447], [5.343, 7.573, 23.559], [1.842, 2.324, 23.561], [0.091, 8.869, 23.937], [5.45, 6.866, 20.18], [3.681, 5.445, 20.396], [1.716, 0.488, 18.441], [8.842, 0.848, 22.171], [1.957, 6.952, 19.806], [5.34, 8.821, 21.975], [7.281, 9.301, 17.901], [8.997, 8.064, 18.086], [5.343, 6.098, 22.169], [5.65, 2.4, 18.085], [7.09, 8.87, 23.934], [0.133, 0.157, 20.404], [7.092, 3.621, 23.935], [8.696, 0.002, 18.826], [0.089, 3.62, 23.933], [0.092, 4.988, 22.459], [8.843, 7.573, 23.562], [8.843, 6.1, 22.172], [0.079, 7.77, 20.04], [8.96, 1.496, 20.044], [4.691, 5.938, 15.63], [7.526, 4.202, 15.79], [8.169, 8.328, 11.728], [5.136, 5.952, 18.302], [5.014, 10.152, 14.405], [3.548, 3.306, 16.794], [9.107, 6.139, 15.927], [10.469, 5.207, 20.226], [8.846, 5.454, 18.324], [1.461, 8.813, 12.42], [4.106, 3.736, 13.919], [3.772, 7.996, 19.744], [1.268, 1.789, 16.299], [10.353, 9.915, 16.621], [7.402, 4.693, 13.317], [0.506, 0.737, 14.18], [9.908, 4.133, 18.782], [10.117, 4.735, 14.254], [5.163, 6.971, 16.767]]}, "structure_after_r2SCAN": {"cell_angstrom": [10.5, 10.5, 29.0], "elements": "O O O O O O Si O Si Si Si O O O O O Si Si Si O O O O O O Si Si Si O O O Si O O O O Si O O O O Si O O O O Si Si O O Si Si O O Si O O O O O Si Si Si Si O O O Si O O O Si O O Hf O O Hf Hf Hf O O O Hf O O O O Hf O O O Hf O O Hf O O O O Hf O Hf O O Hf O O O O O O Hf Hf Hf O Hf Hf O O O Hf Hf O Hf O O O Hf O Hf O O O O O O O O Hf Hf O O Hf O O O O Sr O Sr O O Sr Sr O Sr O Sr O V O V", "tags": "0100011001001011101011011001110111101000011011110111000011000001101010102222111211211221221221212221112212222111221111111222111212112121212222111111111111111111111", "positions_angstrom": [[2.609, 7.785, 8.049], [7.574, 9.669, 13.763], [5.663, 5.964, 8.266], [4.306, 8.141, 6.101], [8.296, 1.01, 5.938], [4.203, 8.178, 16.801], [8.333, 8.303, 13.256], [8.242, 5.737, 7.261], [5.286, 4.387, 8.2], [1.87, 5.777, 10.744], [10.488, 8.053, 6.215], [6.395, 3.799, 7.191], [3.039, 1.551, 14.312], [2.153, 3.563, 5.481], [5.399, 3.667, 9.648], [1.026, 9.675, 9.476], [1.854, 1.334, 13.212], [8.825, 5.439, 5.775], [1.248, 8.144, 8.891], [3.838, 4.085, 7.538], [5.364, 1.041, 10.222], [5.46, 2.716, 12.235], [0.274, 1.742, 5.771], [7.553, 2.538, 10.655], [9.476, 3.313, 12.232], [6.728, 1.001, 6.268], [0.624, 3.317, 6.015], [7.15, 8.172, 10.528], [7.721, 7.016, 9.523], [9.798, 1.046, 10.582], [6.477, 1.127, 7.896], [5.926, 0.09, 9.031], [1.155, 7.177, 10.193], [7.001, 9.594, 9.722], [3.355, 6.25, 11.085], [6.797, 8.0, 7.285], [0.861, 3.412, 9.099], [1.538, 8.068, 5.697], [9.853, 0.628, 7.965], [2.889, 5.972, 6.026], [6.051, 10.086, 5.844], [4.67, 1.923, 16.557], [1.359, 1.859, 9.233], [4.785, 4.361, 5.121], [5.177, 5.72, 12.779], [1.853, 4.541, 9.692], [4.539, 6.988, 12.056], [0.275, 0.634, 9.317], [9.567, 6.902, 5.477], [9.878, 3.516, 9.746], [0.313, 4.077, 12.919], [9.15, 2.549, 10.82], [9.976, 4.324, 5.445], [4.895, 9.647, 8.166], [7.15, 6.618, 8.078], [6.222, 2.207, 5.284], [3.802, 8.205, 12.819], [0.947, 5.315, 11.994], [7.487, 4.775, 5.012], [0.604, 3.731, 7.57], [3.409, 4.463, 6.004], [5.507, 8.925, 6.847], [6.265, 3.812, 5.57], [5.897, 2.534, 10.717], [5.709, 7.741, 11.109], [0.049, 7.833, 7.867], [0.563, 3.718, 17.381], [2.859, 7.511, 6.466], [1.504, 2.942, 12.838], [9.984, 9.557, 5.866], [9.838, 8.611, 13.864], [9.77, 0.587, 6.358], [8.871, 3.312, 21.76], [1.878, 8.563, 21.767], [7.121, 9.977, 22.246], [3.621, 0.917, 23.775], [0.191, 2.482, 19.688], [3.493, 9.495, 18.21], [1.868, 1.404, 19.946], [5.373, 2.064, 23.348], [5.705, 1.997, 15.319], [2.43, 0.416, 12.048], [3.627, 8.608, 23.726], [0.042, 9.281, 18.394], [7.887, 6.855, 13.739], [1.874, 5.841, 21.958], [7.124, 6.168, 23.77], [8.642, 2.646, 18.248], [7.123, 4.727, 22.244], [1.874, 3.313, 21.763], [5.616, 10.038, 18.648], [5.376, 3.31, 21.762], [3.622, 9.976, 22.249], [9.057, 1.884, 15.216], [8.873, 8.561, 21.764], [7.56, 2.45, 16.338], [0.124, 6.167, 23.772], [5.372, 0.59, 21.96], [7.123, 0.918, 23.77], [7.05, 1.336, 20.371], [9.212, 10.421, 14.937], [2.194, 5.592, 18.129], [8.872, 2.064, 23.346], [3.624, 3.359, 23.72], [3.46, 2.583, 19.375], [1.875, 7.312, 23.35], [1.874, 0.591, 21.959], [0.122, 0.919, 23.773], [3.625, 6.166, 23.771], [7.03, 7.789, 19.434], [7.124, 5.367, 20.226], [3.577, 0.074, 20.136], [0.123, 9.978, 22.248], [3.624, 4.727, 22.244], [8.797, 6.606, 19.55], [6.786, 7.49, 16.472], [5.273, 1.277, 19.601], [3.642, 4.362, 18.295], [3.896, 0.55, 16.875], [1.823, 8.3, 18.207], [7.616, -0.002, 16.349], [5.374, 7.313, 23.346], [1.873, 2.064, 23.348], [0.122, 8.609, 23.724], [5.486, 6.651, 19.977], [3.714, 5.249, 20.194], [1.751, 0.355, 18.28], [8.873, 0.588, 21.958], [2.0, 6.832, 19.649], [5.372, 8.561, 21.761], [7.287, 9.146, 17.721], [9.051, 7.913, 17.843], [5.374, 5.839, 21.956], [5.714, 2.268, 17.848], [7.121, 8.61, 23.72], [0.179, -0.021, 20.216], [7.123, 3.361, 23.722], [8.638, -0.261, 18.826], [0.12, 3.36, 23.719], [0.123, 4.728, 22.245], [8.874, 7.313, 23.349], [8.874, 5.84, 21.958], [0.085, 7.568, 19.852], [8.957, 1.354, 19.86], [4.658, 5.808, 15.43], [7.508, 4.205, 15.644], [8.328, 8.357, 11.607], [5.164, 5.774, 18.088], [4.849, 10.631, 13.158], [3.614, 3.194, 16.58], [9.112, 6.156, 15.741], [10.489, 4.984, 20.036], [8.964, 5.261, 18.068], [1.405, 8.815, 12.481], [3.958, 3.882, 13.89], [3.829, 7.832, 19.601], [1.348, 1.619, 16.18], [10.376, 9.991, 16.521], [7.298, 4.632, 13.23], [0.575, 0.608, 13.933], [10.002, 3.93, 18.582], [10.394, 4.679, 14.299], [5.205, 6.818, 16.571]]}, "run_times": ["melt and quench of 2 cells with the learned potential PET-MAD, 64 runs (163 atoms): 2,560 to 5,248 s each on 4 vCPUs (AMD EPYC, Intel Xeon).", "r²SCAN relaxation, 128 runs (163 atoms): 107 to 1,574 s each on 16 vCPUs (AMD EPYC, Intel Xeon).", "HSE06 single point, 4 runs (163 atoms): 439 to 1,027 s each on 16 vCPUs (AMD EPYC, Intel Xeon)."]}